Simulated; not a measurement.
{"formula": "(O2)SnF5", "space_group": "C2", "property": "dielectric response", "method": {"name": "r²SCAN+rVV10 finite displacements for the vibrations and the Born charges, by forces and Berry phases, and HSE06 perturbation theory for the electronic permittivity, at 0 K, in its magnetic order", "program": "dft", "known_error": "In our tests of this method on magnetic insulators in which HSE06 gave a value, most of them with a U, the electronic permittivity was typically 5% from the measured one (12 crystals, whose mean errors reached 10%), and the static one typically 7% (15, many measured at room temperature, whose mean errors reached 21%), but no tested crystal was made of layers or chains."}, "notes": ["Perturbation theory here doesn't take r²SCAN with spin, so the electronic permittivity is HSE06's, on the same structure.", "The indices and the reflectance, at normal incidence, hold well below the gap and above the vibrations, and the polarisability is by Clausius and Mossotti's relation. A single permittivity is a mean over directions, and the single index and the reflectance follow from the mean electronic permittivity. The principal indices are listed lowest first, and the birefringence is their spread.", "Tensors have x along a and y in the plane of a and b, and a Born tensor is that of the atom at its site's listed position, with a row for each direction of the field. An element's sites are numbered in the structure's order.", "The listed frequencies are harmonic, at Γ and transverse, with each degenerate set given once. Stability away from Γ wasn't calculated.", "The static permittivity is for a cell that keeps its shape, so it leaves out any part from a piezoelectric strain.", "The values leave out spin–orbit coupling.", "The remaining notes are on the crystal's structure and ground state.", "Where the moments lie on non-metals, the gap in r²SCAN+rVV10 can be far narrower than a hybrid functional's.", "r²SCAN+rVV10 can choose the wrong magnetic order, or give one to a crystal that really has none."], "caution": "Some of these results are doubtful; see the notes after them.", "values": {"static_permittivity": 10.5, "electronic_permittivity": 2.57, "ionic_permittivity": 7.92, "refractive_index": 1.6, "principal_refractive_indices": [1.469, 1.544, 1.781], "birefringence": 0.312, "reflectance_below_the_gap": 0.054, "electronic_polarisability_Å3_per_formula_unit": 8.87, "static_permittivity_tensor": [[9.52, 0, -2.14], [0, 7.49, 0], [-2.14, 0, 14.5]], "electronic_permittivity_tensor": [[2.16, 0, 0], [0, 2.38, 0], [0, 0, 3.17]], "born_charges_e": [{"site": "Sn", "mean": 4.16, "tensor": [[3.82, 0, 0.39], [0, 4.2, 0], [-1.66, 0, 4.48]]}, {"site": "O1", "mean": 0.26, "tensor": [[0.85, 0, 0.29], [0, -0.47, 0], [0.4, 0, 0.41]]}, {"site": "O2", "mean": 1.28, "tensor": [[0.26, 0, -0.33], [0, 1.41, 0], [-0.08, 0, 2.16]]}, {"site": "F1", "mean": -1.22, "tensor": [[-0.67, 0, -0.04], [0, -2.25, 0], [0.13, 0, -0.75]]}, {"site": "F2", "mean": -1.22, "tensor": [[-1.05, 0.04, 0.23], [0.23, -0.77, -0.31], [0.73, -0.28, -1.85]]}, {"site": "F3", "mean": -1.02, "tensor": [[-1.07, -0.01, -0.39], [-0.19, -0.68, -0.27], [-0.13, 0.01, -1.3]]}], "infrared_active_frequencies_cm-1": [71, 88, 130, 131, 141, 154, 158, 166, 168, 179, 198, 236, 250, 286, 345, 460, 526, 535, 586, 621, 1799], "permittivity_that_each_adds": [1.69, 0.13, 2.27, 0.02, 0.07, 0.05, 0.63, 0.08, 0.7, 0.64, 0.21, 0.46, 0.15, 0.04, 0.32, 0.01, 0.15, 0.16, 0.0, 0.13, 0.01], "other_optical_frequencies_cm-1": [], "highest_polar_longitudinal_frequency_cm-1": 1804}, "structure": {"cell": {"a": 9.008, "b": 4.094, "c": 6.628, "beta": 117.82}, "sites": [["Sn", "2a", 0, 0, 0], ["O", "2b", 0, 0.5297, 0.5], ["O", "2b", 0, 0.8076, 0.5], ["F", "2a", 0, 0.4984, 0], ["F", "4c", 0.1397, -0.0063, 0.843], ["F", "4c", 0.1917, 0.9956, 0.2969]], "relaxed_in": "r²SCAN+rVV10", "starting_structure": "a calculated one from the Alexandria database"}, "ground_state": {"method": "r²SCAN+rVV10", "program": "dft", "energy_above_hull_meV_per_atom": 0, "magnetic_order": "ferromagnetic", "kind_of_order_is_decided_in_this_method": false}, "notes_on_the_results": {"notes": ["Of the 7.92 that the ions add to the mean permittivity, 2.27 comes from the vibration at 130 cm⁻¹ (kinetic energy 50% O and 43% F), 1.69 from that at 71 cm⁻¹ (86% O and 11% F) and 0.70 from that at 168 cm⁻¹ (83% F and 11% Sn). The polar vibrations' mean frequency, weighted by what each adds and taken over inverse squares, is 116 cm⁻¹.", "The lowest optical vibration's kinetic energy is 86% O and 11% F, and the highest one's 100% O.", "Where the gap without exact exchange is narrow or closed, as it is here, HSE06's electronic permittivity can be far off.", "For comparison, the crystal was relaxed again and calculated wholly in PBEsol, without dispersion forces. Its volume there is 14.2% larger. Its gap on the k-mesh is then 0.73 eV. That gives a mean electronic permittivity of 2.99 and a static one of 13.9, with the lowest vibration at 64 cm⁻¹. That relaxation, and any run in PBEsol with phonons or Berry phases, count in this record's times, but not in its values.", "The remaining notes are on the crystal's structure and ground state.", "The magnetic order is undecided, since the lowest states are too close to rank with confidence."]}, "run_times": {"this_property": ["r²SCAN+rVV10 finite-difference Γ-point phonons with their ground state, 2 runs (8 atoms, spin-polarised): 2.4 min (240 k-points) and 5.8 min (800 k-points) on 16 vCPUs (AMD EPYC).", "r²SCAN+rVV10 single point with Berry-phase polarisation, 25 runs (8 atoms, 9×9×9 k-mesh, spin-polarised): 15 to 36 s each on 16 vCPUs, summing to 9.6 min.", "HSE06 single point (8 atoms, 72 k-points, spin-polarised): 18 s on 16 vCPUs (AMD EPYC).", "HSE06 DFPT permittivity and Born charges with their ground state (8 atoms, 72 k-points, further k-points of its own for the field's response, spin-polarised): 2.2 min on 16 vCPUs (AMD EPYC).", "PBEsol single point (8 atoms, 100 k-points, spin-polarised): 7 s on 4 vCPUs (AMD EPYC).", "PBEsol relaxation, 3 runs (8 atoms, spin-polarised): from 6 s (160 k-points, 2 steps) to 15 s (192 k-points, 11 steps) on 16 vCPUs (AMD EPYC), summing to 32 s.", "PBEsol single point with band energies (8 atoms, 300 k-points, bands at 285 k-points, spin-polarised): 13 s on 16 vCPUs (AMD EPYC).", "PBEsol single point with band energies (8 atoms, 300 k-points, bands at 34 k-points, spin-polarised): 16 s on 4 vCPUs (AMD EPYC).", "PBEsol DFPT Γ-point phonons, permittivity and Born charges with their ground state (8 atoms, 300 k-points, further k-points of its own for the field's response, spin-polarised): 78 s on 16 vCPUs (Intel Xeon).", "Together these used 6.0 vCPU-hours."]}}